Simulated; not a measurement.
{"formula": "LaCrGe3", "space_group": "P6_3/mmc", "property": "electric field gradients and quadrupole couplings", "method": {"name": "r²SCAN", "program": "dft", "known_error": "In our tests on 74 crystals, none a known magnet or with a U, 83 quadrupole couplings lay typically 10% from the measured ones, but small ones can be far off, and in four salts with nearly degenerate d orbitals Fe's Mössbauer splittings were mostly 1.6 to 3 times too large."}, "notes": ["The gradients are for atoms at rest. Vzz is the tensor's principal value of largest size. A coupling is the size of eQVzz/h, for the isotope's tabulated quadrupole moment Q (Stone, IAEA, INDC(NDS)-0833, 2021).", "The remaining notes are on the crystal's structure and ground state.", "r²SCAN puts the magnetic metals Cr, Fe and Co too low in energy beside many of their compounds, so one that has been made can seem unstable, most of all where that element is among its competing phases.", "r²SCAN can give a metal moments that are too large, or that the real one lacks, and can choose the wrong order."], "caution": "Some of these results are doubtful; see the notes after them.", "values": {"sites": {"La": {"Vzz_1e21_V_per_m2": 3.24, "asymmetry": 0.0, "Vzz_axis": "along c", "isotope": "139La", "quadrupole_coupling_size_MHz": 16.1, "highest_NQR_line_MHz": 3.45}, "Cr": {"Vzz_1e21_V_per_m2": -1.3, "asymmetry": 0.0, "isotope": "53Cr", "quadrupole_coupling_size_MHz": 4.71, "highest_NQR_line_MHz": 2.35}, "Ge": {"Vzz_1e21_V_per_m2": -2.69, "asymmetry": 0.11, "isotope": "73Ge", "quadrupole_coupling_size_MHz": 12.7, "highest_NQR_line_MHz": 2.12}}}, "structure": {"cell": {"a": 6.199, "c": 5.958}, "sites": [["La", "2c", "1/3", "2/3", 0.25], ["Cr", "2a", 0, 0, 0], ["Ge", "6h", 0.8044, 0.6088, 0.25]], "relaxed_in": "r²SCAN", "starting_structure": "a measured one from the Crystallography Open Database"}, "ground_state": {"method": "r²SCAN", "program": "dft", "energy_above_hull_meV_per_atom": 4, "magnetic_order": "antiferromagnetic"}, "notes_on_the_results": {"notes": ["At Cr and Ge, a coarser mesh of k-points may change the gradient by up to a quarter, or by 0.04 × 10²¹ V/m² where it is small.", "The gradients are those of the magnetic state, whose order, uneven filling of the orbitals or slight distortion can give a site a gradient or an asymmetry that the structure's symmetry forbids. Where it makes a site's atoms differ, the largest is given. Vzz runs from +2.37 to +3.24 at La. An NQR line leaves out the hyperfine field of that order, which would split it.", "The remaining notes are on the crystal's structure and ground state.", "In its magnetic order, a distortion shifts atoms by up to 0.01 Å, which is averaged out in the structure that is given."]}, "run_times": {"this_property": ["r²SCAN single point with electric field gradients, 2 runs (20 atoms, spin-polarised): 21 s (320 k-points) and 92 s (726 k-points) on 16 vCPUs."]}}